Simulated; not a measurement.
{"title": "the first reaction of H₂O₂ near the Si–Si back bond of (*Si)SiF₃, on Si(111), with one H on each top Si atom (after 2 HF)", "sort": "an etchant's first reaction at a bond", "process": "chemical etching, by neutral molecules or atoms in a vacuum, with no ions, light or solvent", "equation": "the surface + H₂O₂(g) → OH (on its neighbour Si45) + OH (on the site's own Si46), with the surface's Si45–Si46 (the named bond) parted, which frees SiF₃(OH)", "notation": "A star marks an atom that is bound to the rest of the solid, a dot a dangling bond, and (g) one molecule or atom in the gas.", "surface": "Si(111), with one H on each top Si atom. On the reacting Si atom, F took the place of H. The surface had already been through (*Si)₃SiF + HF(g) → (*Si)₂SiF₂ + *SiH. Then came (*Si)₂SiF₂ + HF(g) → (*Si)SiF₃ + *SiH. Each earlier step gave the lowest such product that a search found, whatever its barrier.", "molecules": ["H₂O₂, hydrogen peroxide"], "method": {"slab": "The slab was cut from the bulk crystal, with 3 bilayers and an H-capped back. The lowest bilayer and its H are held. For this record DFT relaxed all but the 27 held atoms of the slab's 76 (Si₅₄H₁₉F₃), in a periodic cell of 11.53 by 11.53 Å at 120° (1.15 nm²) that is 27.5 Å high.", "dft": "Plane-wave PAW DFT, with a cutoff of 570 eV (around which the plane waves fade out), a 2×2 mesh of k-points shifted from Γ by 0.5 and 0.5 of a step, Gaussian smearing of 0.01 eV and a dipole correction. Each gas is one molecule in a box, at the same cutoff. Structures were converged on r²SCAN+rVV10's own forces, to 0.03 eV/Å unless a doubt says otherwise, by our optimiser, in which a learned potential only chooses the next point. Each energy is then a single point with a search for lower electronic states, magnetic ones included. The values in HSE06-D3(BJ), rev-vdW-DF2 and RPBE are such single points on r²SCAN+rVV10's structures, and not those methods' own minima or saddles. RPBE has no dispersion term, so can put a state that dispersion binds, as it does a large adsorbed molecule, far too high.", "search": "Paths were searched with the potential PET-MAD (PET-MAD-S 1.6, learned from r²SCAN without spin), with D3(BJ) added. From 3 choices of reacting atoms it relaxed 112 poses with the bonds half made, tried to climb from 18 of them to saddles, and drove the bonds from 10 other starts, and found 19 paths, repeats included. The choices were of these sorts: end on; side on. 5 of the lowest paths were then tried in DFT. The record gives one that runs downhill from the gas if there is one, and otherwise the lowest, preferring those without side reactions. Each saddle has a negative curvature in DFT, and was followed down on both sides. A lower path, or another reaction altogether, may exist. Any barrier between the gas and the path's start wasn't searched for in DFT. Beside those counts, a second search from 40 new starts, with another learned potential, offered DFT no further path. Paths that begin after some other reaction were refused.", "clusters": "A value “on a cluster” is the slab's in HSE06-D3(BJ), plus the named method's less HSE06-D3(BJ)'s on H11F3O2Si5, which is cut from each structure around the reacting atoms, with H on its 7 cut bonds. A gas is its own cluster. Those runs are the DFT code's, all-electron and scalar-relativistic, with the functionals in x2c-TZVPPall with added diffuse functions, and with no counterpoise correction. CCSD(T) is on restricted Hartree–Fock orbitals, with a frozen core and frozen natural orbitals, in x2c-TZVPPall, and MP2 adds the step to x2c-QZVPPall with diffuse functions, without extrapolating. Whatever the cluster leaves out, such as most of a molecule's binding by dispersion, stays the hybrid's. As a test of the cut, the change from r²SCAN+rVV10 to HSE06-D3(BJ) in the reaction energy differs by 0.05 eV between cluster and slab, or 1% of that value.", "zero_point_terms": "They are harmonic, from the vibrations of 9 atoms at and around the reacting bonds, with all the others held.", "warnings": "The optimiser's points go through the program's interface for dynamics, which can warn of a trajectory's energy whenever the search jumps to an unrelated structure. A real change of electronic state at a given structure shows against its single point, and is then listed as a doubt."}, "known_errors": ["Where 17 saddles from the same search were set against experiments, mostly for small molecules on silicon and metals, r²SCAN+rVV10's energy from the gas was off by 0.38 eV on average (70% of their mean size), and too low in 16. Against seven measured activation energies of eliminations from silanes, halodisilanes and germanes in the gas, r²SCAN+rVV10 with zero-point terms was off by 0.18 eV on average (8%), and missed our mark on the changes between like reactions (0.28 eV off, or about 100% of their mean size). On those molecules ωB97M-V (7%) and CCSD(T) (5%) met our marks. The highest step of one atom's removal didn't predict the measured activation energies of eight whole etches of Si and SiO₂, and missed our mark. Three of those, all by halogens or their atoms, had a stage for which no path to a stable product was found, and the other five were off by 0.8 eV on average (about 80%).", "In a random 44 steps with a whole barrier, a harder search from another seed moved that by a mean 0.04 eV (3%), and lowered no highest saddle by over 0.05 eV, but in two it found only a barrier 0.3 or 0.5 eV (5 or 48%) higher. Of eight with a partial or stray path, it lowered one by 1.05 eV (75% of those barriers' mean). Of 11 with no barrier, it gave a saddle in one. ", "Energies are electronic ones, extrapolated to no smearing, with no zero-point, thermal or entropy terms and no spin–orbit coupling. They hold for this slab and coverage, and the slab's size wasn't varied for this case.", "A surface that earlier steps prepared may not be in its lowest form. ", "Only this bond was searched, so the etchant may react more easily at another. "], "doubts": ["Some of these results are doubtful; see the notes after them."], "reacting_bonds": {"mechanism_searched": "A search for the cleavage of just this bond found no path from the whole etchant and surface. So this one asked only for one O–O bond's parting beside it, and the equation tells what followed. A further try then did find a path for that cleavage, which has a record of its own.", "how_the_search_began": "end on", "bonds_to_break": ["O77–O78"], "pairs_that_the_search_drew_together": ["Si46–O77"]}, "outcome": "One saddle was found on the path.", "values": [{"quantity": "barrier", "definition": "The energy of the saddle less that of the path's start.", "eV": {"r²SCAN+rVV10": 0.71, "CCSD(T) on a cluster": null, "HSE06-D3(BJ)": 1.13, "rev-vdW-DF2": 0.62, "RPBE": 0.91, "ωB97M-V on a cluster": null}, "agreement": "The slab's 3 methods with dispersion span 0.51 eV, or 72% of r²SCAN+rVV10's value.", "zero_point_term_to_add_eV": {"r²SCAN+rVV10": -0.06}}, {"quantity": "saddle's energy from the gas", "definition": "The energy of the saddle less that of the reactants apart. It's negative where the saddle lies below the gas's level.", "eV": {"r²SCAN+rVV10": 0.41, "CCSD(T) on a cluster": null, "HSE06-D3(BJ)": 0.89, "rev-vdW-DF2": 0.37, "RPBE": 1.0, "ωB97M-V on a cluster": null}, "agreement": "The slab's 3 methods with dispersion agree on the sign, and span 0.52 eV, or 127% of r²SCAN+rVV10's value. RPBE, without dispersion, has the same sign as r²SCAN+rVV10.", "zero_point_term_to_add_eV": {"r²SCAN+rVV10": -0.01}}, {"quantity": "reverse barrier", "definition": "The energy of the saddle less that of the path's end.", "eV": {"r²SCAN+rVV10": 6.07, "CCSD(T) on a cluster": null, "HSE06-D3(BJ)": 6.37, "rev-vdW-DF2": 5.69, "RPBE": 5.96, "ωB97M-V on a cluster": null}, "agreement": "The slab's 3 methods with dispersion span 0.68 eV, or 11% of r²SCAN+rVV10's value.", "zero_point_term_to_add_eV": {"r²SCAN+rVV10": -0.07}}, {"quantity": "largest rise", "definition": "Each method's own largest rise from one state to a later one, between the reactants and the products, among the states that it calculated. In r²SCAN+rVV10 it's from the path's start to the saddle.", "eV": {"r²SCAN+rVV10": 0.71, "CCSD(T) on a cluster": null, "HSE06-D3(BJ)": 1.13, "rev-vdW-DF2": 0.62, "RPBE": 1.0, "ωB97M-V on a cluster": null}, "agreement": "The slab's 3 methods with dispersion span 0.51 eV, or 72% of r²SCAN+rVV10's value.", "zero_point_term_to_add_eV": {"r²SCAN+rVV10": -0.06}}, {"quantity": "adsorption energy", "definition": "The energy of the path's start less that of the reactants apart. It's negative where the gas binds, before it reacts. Only places near the reacting sites were searched.", "eV": {"r²SCAN+rVV10": -0.31, "CCSD(T) on a cluster": -0.26, "HSE06-D3(BJ)": -0.24, "rev-vdW-DF2": -0.25, "RPBE": 0.09, "ωB97M-V on a cluster": -0.27}, "agreement": "The slab's 3 methods with dispersion agree on the sign, and span 0.07 eV, or 23% of r²SCAN+rVV10's value. RPBE, without dispersion, has the opposite sign to r²SCAN+rVV10.", "zero_point_term_to_add_eV": {"r²SCAN+rVV10": 0.05}}, {"quantity": "reaction energy", "definition": "The energy of the path's end less that of the reactants apart. It's negative where the step releases energy. The product is the minimum in which this path ends, and may not be the lowest.", "eV": {"r²SCAN+rVV10": -5.67, "CCSD(T) on a cluster": -5.79, "HSE06-D3(BJ)": -5.48, "rev-vdW-DF2": -5.32, "RPBE": -4.96, "ωB97M-V on a cluster": -5.7}, "agreement": "The slab's 3 methods with dispersion agree on the sign, and span 0.35 eV, or 6% of r²SCAN+rVV10's value. RPBE, without dispersion, has the same sign as r²SCAN+rVV10.", "zero_point_term_to_add_eV": {"r²SCAN+rVV10": 0.06}}], "rate_constants": {"about": "log₁₀ of rates in s⁻¹ over one saddle at one site, by harmonic transition-state theory. Each takes its method's energies, and r²SCAN+rVV10's quantum vibrations of the atoms that the zero-point terms cover, with those under 50 cm⁻¹ raised to that. The spread is that of the methods with dispersion. It isn't the whole error, since tunnelling, other paths, anharmonic motion and the other atoms' entropy are left out. None is given where a barrier is too low for the theory, or from a molecule that the method binds by under 3kT. They haven't been checked against measurements, and aren't rates of growth or etching.", "tables": [{"of": "From the gas over the saddle. It's for a free site and an ideal gas at 1 Torr, and holds while adsorbed molecules mostly desorb again. None is given where they would mostly fill the site.", "rates": [{"celsius": 25, "log10_per_second": {"r²SCAN+rVV10": -5.1, "HSE06-D3(BJ)": -13.4, "rev-vdW-DF2": -4.5, "RPBE": -15.2}, "spread_in_decades": 8.9}, {"celsius": 250, "log10_per_second": {"r²SCAN+rVV10": -2.1, "HSE06-D3(BJ)": -6.8, "rev-vdW-DF2": -1.8, "RPBE": -7.9}, "spread_in_decades": 5.0}, {"celsius": 600, "log10_per_second": {"r²SCAN+rVV10": -0.3, "HSE06-D3(BJ)": -3.1, "rev-vdW-DF2": -0.1, "RPBE": -3.7}, "spread_in_decades": 3.0}]}, {"of": "From the path's start over the saddle. The molecule can desorb instead, so this doesn't rank gases by how readily they react.", "rates": [{"celsius": 25, "log10_per_second": {"r²SCAN+rVV10": 0.8, "HSE06-D3(BJ)": -6.3, "rev-vdW-DF2": 2.4, "RPBE": null}, "spread_in_decades": 8.7}, {"celsius": 250, "log10_per_second": {"r²SCAN+rVV10": 5.6, "HSE06-D3(BJ)": 1.5, "rev-vdW-DF2": 6.5, "RPBE": null}, "spread_in_decades": 5.0}, {"celsius": 600, "log10_per_second": {"r²SCAN+rVV10": 8.1, "HSE06-D3(BJ)": null, "rev-vdW-DF2": null, "RPBE": null}}]}, {"of": "Backwards from the path's end over the saddle.", "rates": [{"celsius": 25, "log10_per_second": {"r²SCAN+rVV10": -89.1, "HSE06-D3(BJ)": -94.1, "rev-vdW-DF2": -82.7, "RPBE": -87.2}, "spread_in_decades": 11.4}, {"celsius": 250, "log10_per_second": {"r²SCAN+rVV10": -45.3, "HSE06-D3(BJ)": -48.1, "rev-vdW-DF2": -41.6, "RPBE": -44.1}, "spread_in_decades": 6.5}, {"celsius": 600, "log10_per_second": {"r²SCAN+rVV10": -21.9, "HSE06-D3(BJ)": -23.6, "rev-vdW-DF2": -19.7, "RPBE": -21.2}, "spread_in_decades": 3.9}]}]}, "notes": ["CCSD(T) on a cluster gave no energy for the saddle. A closed shell or a doublet on the cluster can't stand for the slab's spin.", "ωB97M-V on a cluster gave no energy for the saddle. A closed shell or a doublet on the cluster can't stand for the slab's spin."], "states": {"about": "All of these are r²SCAN+rVV10's, unless a key names another method. An atom's number is its place in the cell, and a bonded neighbour is any atom within about 1.3 times the sum of the covalent radii, which at a saddle can be a mere contact. Energies count from the surface before the step, with any arriving gas far away. An imaginary wavenumber is from DFT's curvature along a direction that the optimiser's model gave, so its size is a lower limit. Stiff vibrations are the harmonic ones above 1300 cm⁻¹, of the atoms around the reacting bonds alone. Bader's charges are left out where their basins were doubtful, and on a slab with covalent bonds between like atoms, where their signs can mislead. Löwdin's are on another scale, and are too positive by the electrons that their orbitals miss, as their mean shows. A slab's gap and edges are those of the whole thin slab at its k-points, surface states and underside included, so they aren't the material's own. Those points omit Γ, so they can overstate even the slab's gap, and serve only to compare states. Where a molecule has no bound empty level, its LUMO is a state of its box. The dipole is the whole cell's, and is positive where its positive end is on top.", "in_order": [{"state": "the surface before the step", "is": "a minimum", "bonded_neighbours_Å": {"Si46": "F75 1.59, F72 1.59, F73 1.59, Si45 2.35"}, "loewdin_charges_e": {"Si46": 1.66, "mean of all atoms": 0.04}, "gap_eV": {"r²SCAN+rVV10": 1.47, "HSE06-D3(BJ)": 1.9}, "band_edges_from_the_vacuum_eV": {"r²SCAN+rVV10": {"highest_filled": -5.45, "lowest_empty": -3.98}, "HSE06-D3(BJ)": {"highest_filled": -5.71, "lowest_empty": -3.81}}, "dipole_e_Å": -0.25}, {"state": "the arriving gas", "is": "a molecule of H₂O₂", "lengths_Å": {"O77–O78": 1.45}, "stiff_vibrations_per_cm": [1335, 1441, 3756, 3760], "bonded_neighbours_Å": {"O77": "H79 0.97, O78 1.45", "O78": "H80 0.97, O77 1.45"}, "loewdin_charges_e": {"O77": -0.36, "O78": -0.36, "mean of all atoms": 0.04}, "homo_lumo_gap_eV": {"r²SCAN+rVV10": 5.96, "HSE06-D3(BJ)": 7.36}}, {"state": "the path's start", "is": "a minimum", "energy_eV": -0.31, "lengths_Å": {"O77–O78": 1.45, "Si46–O77": 3.61}, "stiff_vibrations_per_cm": [1358, 1430, 3706, 3732], "bonded_neighbours_Å": {"Si46": "F75 1.59, F73 1.59, F72 1.60, Si45 2.36", "O77": "H79 0.97, O78 1.45", "O78": "H80 0.97, O77 1.45"}, "loewdin_charges_e": {"Si46": 1.64, "O77": -0.36, "O78": -0.35, "mean of all atoms": 0.04}, "gap_eV": {"r²SCAN+rVV10": 1.47, "HSE06-D3(BJ)": 1.9}, "dipole_e_Å": -0.25}, {"state": "the saddle", "is": "a saddle", "energy_eV": 0.41, "lengths_Å": {"O77–O78": 1.7, "Si46–O77": 1.8}, "imaginary_wavenumber_per_cm": 573, "stiff_vibrations_per_cm": [3516, 3725], "bonded_neighbours_Å": {"Si46": "F75 1.60, F72 1.60, F73 1.62, O77 1.80, Si45 2.60", "O77": "H79 0.98, Si46 1.80", "O78": "H80 0.97"}, "loewdin_charges_e": {"Si46": 1.73, "O77": -0.39, "O78": -0.44, "mean of all atoms": 0.04}, "gap_eV": {"r²SCAN+rVV10": 0.55, "HSE06-D3(BJ)": 0.95}, "dipole_e_Å": -0.27}, {"state": "the path's end", "is": "a minimum", "energy_eV": -5.67, "lengths_Å": {"O77–O78": 2.83, "Si46–O77": 3.75}, "stiff_vibrations_per_cm": [3593, 3642], "bonded_neighbours_Å": {"Si46": "F73 1.56, F72 1.57, F75 1.57, O78 1.61", "O77": "H79 0.97, Si45 1.66", "O78": "H80 0.97, Si46 1.61"}, "loewdin_charges_e": {"Si46": 2.09, "O77": -0.73, "O78": -0.75, "mean of all atoms": 0.04}, "gap_eV": {"r²SCAN+rVV10": 1.52, "HSE06-D3(BJ)": 1.95}, "dipole_e_Å": -0.07, "other_bonds_since_the_reactants": "Si45–O77 and Si46–O78 formed, and Si45–Si46 parted"}]}, "structures": {"about": "Positions in Å of the reacting groups and the atoms that hold them, with the vacuum along +z. The minima and saddles are r²SCAN+rVV10's. The slab is periodic in its plane, so two bonded atoms may be printed a cell apart.", "the path's start": "Si45 3.85 2.07 13.99; Si46 3.96 3.30 15.99; F72 3.64 2.21 17.12; F73 5.41 3.81 16.42; F75 2.99 4.50 16.34; O77 0.66 2.73 17.34; O78 1.09 1.84 18.41; H79 0.71 3.59 17.79; H80 2.02 1.71 18.16", "the saddle": "Si45 3.83 2.11 14.08; Si46 4.18 3.41 16.31; F72 4.11 2.44 17.58; F73 5.79 3.35 16.15; F75 4.11 4.97 16.66; O77 2.38 3.30 16.24; O78 1.47 3.60 17.65; H79 2.02 4.07 15.75; H80 1.93 2.91 18.16", "the path's end": "Si45 3.93 2.03 14.02; Si46 2.98 5.35 17.97; F72 1.89 6.34 18.50; F73 3.67 4.65 19.18; F75 4.08 6.16 17.20; O77 4.23 3.19 15.17; O78 2.34 4.23 17.00; H79 3.49 3.54 15.68; H80 1.42 4.33 16.69"}, "notes_on_the_results": {"doubts": ["By the path's end, Si45–Si46 parted too. The search didn't ask for that, and the energies include it."]}, "run_times": ["r²SCAN+rVV10 relaxation, with the learned potential PET-MAD choosing the steps, 19 runs (72 to 80 atoms): 26 to 169 s each on 16 vCPUs (AMD EPYC, Intel Xeon).", "r²SCAN+rVV10 single point, with a search for lower electronic states, 31 runs (72 to 80 atoms): 39 to 340 s each on 16 vCPUs (AMD EPYC, Intel Xeon).", "search for the lowest product with the learned potential PET-MAD and D3(BJ), 3 runs (74 to 80 atoms): 104 to 320 s each on 16 vCPUs (AMD EPYC, Intel Xeon).", "r²SCAN+rVV10 relaxation of a molecule in the DFT code, with the learned potential PET-MAD choosing the steps, 5 runs (2 to 6 atoms): 11 to 116 s each on 8 vCPUs (AMD EPYC, Intel Xeon).", "r²SCAN+rVV10 single point of a molecule in the DFT code, with a search for lower electronic states, 5 runs (2 to 6 atoms): 17 to 68 s each on 8 vCPUs (AMD EPYC, Intel Xeon).", "relaxations with the learned potential PET-MAD and D3(BJ) (76 atoms): 205 s on 8 vCPUs (AMD EPYC).", "search for the step's paths with the learned potential PET-MAD and D3(BJ), 2 runs (80 atoms): 2,576 to 2,781 s each on 16 vCPUs (AMD EPYC, Intel Xeon).", "starts for a second search with the learned potential PET-MAD and D3(BJ), 2 runs (80 atoms): 226 to 423 s each on 8 vCPUs (AMD EPYC).", "searches for saddles and their ends with a learned potential, and not DFT, 2 runs (80 atoms): 86 to 264 s each on one shared H100.", "first guesses at the step's saddles with the learned potential PET-MAD and D3(BJ) (80 atoms): 403 s on 16 vCPUs (AMD EPYC).", "relaxations with a learned potential, and not DFT (74 atoms): 35 s on one shared H100.", "checks of the proposed structures with the learned potential PET-MAD and D3(BJ) (80 atoms): 38 s on 8 vCPUs (AMD EPYC).", "rev-vdW-DF2 single point of a molecule in the DFT code, with a search for lower electronic states, 3 runs (4 to 6 atoms): 20 to 49 s each on 8 vCPUs (AMD EPYC, Intel Xeon).", "RPBE single point of a molecule in the DFT code, with a search for lower electronic states, 3 runs (4 to 6 atoms): 10 to 23 s each on 8 vCPUs (AMD EPYC, Intel Xeon).", "HSE06-D3(BJ) single point of a molecule in the DFT code, with a search for lower electronic states, 3 runs (4 to 6 atoms): 17 to 56 s each on 8 vCPUs (AMD EPYC, Intel Xeon).", "ωB97M-V single point of a molecule in the DFT code, with a search for lower electronic states, 2 runs (4 to 6 atoms): 41 to 62 s each on 8 vCPUs (AMD EPYC).", "rev-vdW-DF2 single point, with a search for lower electronic states, 3 runs (74 to 76 atoms): 43 to 55 s each on 16 vCPUs (AMD EPYC).", "RPBE single point, with a search for lower electronic states, 3 runs (74 to 76 atoms): 30 to 44 s each on 16 vCPUs (AMD EPYC).", "HSE06-D3(BJ) single point, with a search for lower electronic states, 3 runs (74 to 76 atoms): 14 to 18 s each on one H200.", "ωB97M-V single point, with a search for lower electronic states, 2 runs (74 to 76 atoms): 38 s each on one H200.", "r²SCAN+rVV10 force constants by finite differences in the DFT code, 11 runs (74 to 80 atoms): 326 to 2,832 s each on 16 vCPUs (AMD EPYC, Intel Xeon).", "r²SCAN+rVV10 force constants by finite differences in the DFT code, 3 runs (4 to 6 atoms): 91 to 331 s each on 8 vCPUs (AMD EPYC, Intel Xeon).", "r²SCAN+rVV10 search for saddles and their ends in the DFT code, with the learned potential PET-MAD choosing the steps, 2 runs (80 atoms): 1,278 to 3,913 s each on 16 vCPUs (AMD EPYC).", "rev-vdW-DF2 single points on 3 structures in the DFT code, with a search for lower electronic states (80 atoms): 210 s on 16 vCPUs (AMD EPYC).", "RPBE single points on 3 structures in the DFT code, with a search for lower electronic states (80 atoms): 219 s on 16 vCPUs (AMD EPYC).", "HSE06-D3(BJ) single points on 3 structures in the DFT code, with a search for lower electronic states (80 atoms): 56 s on one H200.", "single points of a molecule or a capped cluster in HSE06-D3(BJ), ωB97M-V, r²SCAN+rVV10, in a triple-zeta basis, in the DFT code, 8 runs (4 to 21 atoms): 6 to 56 s each on 8 vCPUs (AMD EPYC, Intel Xeon).", "CCSD(T) of a molecule or a capped cluster in a triple-zeta basis, with MP2 in a quadruple-zeta one, in the DFT code (17 atoms): 80 s on 16 vCPUs (AMD EPYC).", "CCSD(T) of a molecule or a capped cluster in a triple-zeta basis, with MP2 in a quadruple-zeta one, in the DFT code, 3 runs (4 to 15 atoms): 8 to 151 s each on 8 vCPUs (AMD EPYC, Intel Xeon).", "CCSD(T) of a molecule or a capped cluster in a triple-zeta basis, with MP2 in a quadruple-zeta one, in the DFT code, 4 runs (21 atoms): 77 to 170 s each on 32 vCPUs (AMD EPYC, Intel Xeon).", "search for open lines to the bond with the learned potential PET-MAD and D3(BJ) (80 atoms): 578 s on 16 vCPUs (AMD EPYC).", "r²SCAN+rVV10 search for a direct attack in the DFT code, with the learned potential PET-MAD choosing the steps, 3 runs (80 atoms): 411 to 1,490 s each on 16 vCPUs (AMD EPYC, Intel Xeon).", "rev-vdW-DF2 single points on 4 structures in the DFT code, with a search for lower electronic states (80 atoms): 257 s on 16 vCPUs (Intel Xeon).", "RPBE single points on 4 structures in the DFT code, with a search for lower electronic states (80 atoms): 164 s on 16 vCPUs (AMD EPYC).", "HSE06-D3(BJ) single points on 4 structures in the DFT code, with a search for lower electronic states (80 atoms): 1,712 s on 16 vCPUs (Intel Xeon)."]}